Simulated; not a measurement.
{"property": "binding of a point defect to a dislocation", "host": "AlAs", "host_structure": "zinc-blende", "dislocation": "30° Shockley partial", "burgers_vector": "1/6⟨112⟩, 2.32 Å long", "line": "⟨110⟩", "glide_plane": "{111}", "core": "Al core", "form": "glide set, with its core atoms paired along the line", "defect": "Mg in place of Al", "series": ["Substitutes for Al, and its vacancy, at the 30° Shockley partial (Al core) in AlAs, by defect", "Mg in place of Al at the dislocations of AlAs, by dislocation"], "definition": "The defect's energy in the perfect crystal less that at its best place found at the core, each over the same cell without it, so that a positive value means attraction. The defect is defined by the atoms added and removed, and may take any shape. The main value has the Fermi level at the middle of each method's own gap, and on each side the charge that HSE06 makes stable there, among those found. The cores' own bands keep their filling.", "cell": "A periodic cell of 576 atoms, 16.1 Å long along the line, has two straight dislocations of opposite sign, joined by a ribbon of intrinsic stacking fault. Each lies 19 Å from the nearest other, and the cell was strained to cancel its mean stress, except along the line. The two cores are chemically unlike, and can carry opposite charges, which shifts each one's electrostatic potential. One dislocation takes the defect.", "method": "Plane-wave PAW DFT in our DFT code, at 0 K, with no vibrations or spin–orbit coupling. Every run has a cutoff of 330 eV (the middle of its fade, and below the program's default for many elements), with our DFT code's larger frozen core for As, and Gaussian smearing of 0.01 eV. r²SCAN relaxed the structures, at its own lattice. The values in HSE06 and a dielectric-dependent r²SCAN hybrid (12.1% exact exchange, which is 1/ε∞ in r²SCAN) are single points on those. Each supercell's energy follows our DFT code's search for lower electronic states, magnetic ones included. The reference is a perfect supercell of 576 atoms with the same length along the line. Forces are under 0.02 eV/Å, at the k-point (¼, ¼, ¼). Charged cells have Kumagai and Oba's correction, with r²SCAN's static permittivity (a mean of 10.3), and the two cells are aligned by the potential at the atoms farthest from the cores. A charge counts only where our own test finds its carriers bound to the defect, and not spread through the cell or along a core. A carrier that only a hybrid's own relaxation would trap is missed.", "search": "At the core the learned potential PET-MAD made 62 relaxations, from unlike sites and from random leaps. At each charge of the main search another learned potential relaxed 42 starts. DFT relaxed 29 structures: the lowest of those and some sites picked for their strain or bonding, and at other charges its own lowest and some with a bond opened. The perfect crystal was searched likewise, with 4 in DFT.", "known_errors": "This kind of calculation missed its small check against measurements. In Si, r²SCAN binds neutral O 44% and neutral B 90% more strongly than measured, and neutral Au 53% more weakly, though measurements average over sites. A weaker check of sites, mostly against images of nitride alloys, passed with 9 of 10: in eight cases in GaN, AlN and diamond (four from one experiment) r²SCAN puts the solute on the observed side of the core, as its size alone would, and in GaN it picks the dislocation that gathers more Al, but not the one that gathers more Mg. Binding energies in other hosts, and the charge levels, are unchecked. In 15 repeats, a cell with 1.8 times the atoms changed r²SCAN's binding by 0.025 eV (3%) on average, and by up to 0.08 eV (20%) for a charged dopant in GaAs. In 5, a longer line changed it by 0.016 eV (1%) on average. In 29 random cases, two searches from different seeds, one twice as wide and neither with exchanges of atoms, gave main values within 0.05 eV in 25. For a vacancy and an interstitial in SiC they differed by 0.6 and 0.7 eV (19 and 66%). In 6 cases the energy at some charge differed by over 0.1 eV, so the other charges and the levels are less sure. On 67 bindings in 14 semiconductors, r²SCAN in VASP differed by 0.024 eV (2%) on average, and at most by 0.18 eV (43%), for Cu in InP. That leaves out five in which VASP ended in another spin state, and those in which it gave no value. In 58 tests of r²SCAN, PBEsol and RPBE on small cells, these settings gave forces within 0.5% of those at 600 eV with the default cores.", "doubts": ["A charged defect's binding here includes the electrostatic potential of a charged line, which depends on the distance to the other core, and in a real crystal on its screening.", "Some of these results are doubtful; see the notes after them."], "charge": {"at_the_core": 1, "in_the_perfect_crystal": -1}, "binding_energy_eV": {"r²SCAN": 0.53, "HSE06": 0.67, "dielectric-dependent r²SCAN hybrid": 0.64}, "agreement": "All find attraction. They span 0.14 eV, or 23% of their mean size.", "by_charge": {"+3": {"r²SCAN at the core": "3 As at 2.48–2.49 Å, 0.0 μB, but not stable while the clean core is neutral, so the core itself may hold these carriers", "r²SCAN in the perfect crystal": "not calculated"}, "+2": {"r²SCAN at the core": "3 As at 2.48–2.49 Å, 1.0 μB, but not stable while the clean core is neutral, so the core itself may hold these carriers", "r²SCAN in the perfect crystal": "not calculated"}, "+1": {"r²SCAN at the core": "3 As at 2.49–2.51 Å, 0.0 μB", "r²SCAN in the perfect crystal": "leaves holes in a band"}, "0": {"r²SCAN at the core": "4 As at 2.58–2.60 Å, 1.0 μB", "r²SCAN in the perfect crystal": "leaves holes in a band"}, "−1": {"r²SCAN at the core": "4 As at 2.58–2.61 Å, 0.0 μB", "r²SCAN in the perfect crystal": "4 As at 2.55–2.56 Å, 0.0 μB", "binding_eV": {"r²SCAN": 0.16, "HSE06": 0.16}}}, "charge_levels": {"about": "Transitions between the charges that count, in eV above the perfect crystal's valence edge, so with no shallow, hydrogen-like ones. HSE06 has only the charges that r²SCAN makes stable, or nearly so, in or near its gap, at the core or in the crystal. The core's are given only within the window in which the clean core stays neutral, as judged by the clean array's bands and by opening a bond to trap two carriers.", "r²SCAN": {"crystal's_gap": 1.81, "in_the_perfect_crystal": "none found", "window": [0.69, 1.4], "at_the_core": {"+1/−1": 1.09}, "binding_eV_with_the_Fermi_level_at_the_window's_ends": [0.96, 0.16]}, "HSE06": {"crystal's_gap": 2.09, "in_the_perfect_crystal": "none found", "window": [0.86, 1.83], "at_the_core": {"+1/−1": 1.3}, "binding_eV_with_the_Fermi_level_at_the_window's_ends": [1.04, 0.16]}}, "by_place": {"about": "r²SCAN's binding at each unlike place that it relaxed, with the charge −1 there and in the perfect crystal. It leaves out 5 where the defect didn't hold that charge or the other dislocation changed, which may be lower.", "columns": ["x from the core's middle (Å)", "y", "the clean site's volume (% over the crystal's)", "nearest atoms", "binding (eV)"], "rows": [[1.8, -2.9, 4.5, "4 As at 2.58–2.61 Å", 0.16], [1.9, -2.9, 3.7, "4 As at 2.57–2.62 Å", 0.15], [-9.8, -9.5, 0.1, "4 As at 2.55–2.56 Å", -0.01, "between the dislocations"], [-1.0, 3.7, -4.9, "4 As at 2.54–2.56 Å", -0.4]]}, "structures_in_r²SCAN": {"about": "Of the main states. Atoms are given in Å from the guest, with z along the line, and at the core y normal to {111}. The crystal's nearest neighbours are 2.46 Å apart. A Löwdin charge depends on its basis, and suits only a comparison of the two places.", "clean_core": {"period_ang": 8.03, "in_8.03_ang_of_line": {"rings_of_3_4_5_or_7_atoms": {"5": 3}, "atoms_without_their_four_usual_neighbours": {"Al bonded to 1 Al and 3 As": 2}}, "shortest_and_longest_bonds_ang": {"Al–As": [2.41, 2.56], "Al–Al": [2.59, 2.59]}, "least_and_greatest_bond_angle_deg": [87, 128]}, "at_the_core": {"ang_from_the_core's_middle": 0.6, "side": "the extra half-plane's (compressed)", "clean_site's_Voronoi_volume_percent_over_the_crystal's": 0.9, "clean_site's_neighbours": {"Al": 1, "As": 3}, "electron's_potential_energy_at_the_clean_site_over_the_far_atoms'_eV": 0.92, "nearest_atoms": "3 As at 2.49–2.51 Å", "ang_off_its_site": 0.33, "host_atoms_that_moved_over_0.3_bonds": 2, "Lowdin_charge_e": 1.43, "moment_added_to_the_cell_muB": 0.0, "charge_correction_eV": 0.08, "atoms": ["Mg 0.00 0.00 0.00", "As 2.24 -1.09 -0.12", "As 0.06 2.46 0.45", "As -2.09 -1.05 0.89", "Al -3.20 -0.20 -1.18", "Al -1.09 3.20 -1.53", "As -1.90 -0.97 -3.15", "Al 3.29 -0.18 1.92", "Al 2.36 3.17 0.24", "Al 3.39 -0.20 -2.04", "Al 1.88 -3.50 -0.42", "Al -1.81 -3.47 1.14", "Al -1.12 3.19 2.44", "As -3.34 2.26 -1.36", "As 0.07 2.40 -3.54", "Al -3.25 -0.18 2.82", "Al 0.08 0.06 -4.31", "As -0.51 -4.22 -0.80", "Al 0.01 0.05 4.41"]}, "in_the_perfect_crystal": {"nearest_atoms": "4 As at 2.55–2.56 Å", "ang_off_its_site": 0.0, "host_atoms_that_moved_over_0.3_bonds": 0, "Lowdin_charge_e": 1.44, "moment_added_to_the_cell_muB": 0.0, "charge_correction_eV": 0.07, "atoms": ["Mg 0.00 0.00 0.00", "As 1.21 -0.86 -2.08", "As 1.21 -0.86 2.08", "As 0.00 2.56 0.00", "As -2.41 -0.85 0.00", "Al 0.03 -0.02 4.02", "Al 0.03 -0.02 -4.02", "Al -1.15 3.30 1.99", "Al 2.30 3.30 0.00", "Al -3.50 -0.02 1.99", "Al -1.15 3.30 -1.99", "Al -3.50 -0.02 -1.99", "Al -2.35 -3.27 0.00", "Al 3.48 -0.02 -2.03", "Al 3.48 -0.02 2.03", "Al 1.18 -3.27 -2.03", "Al 1.18 -3.27 2.03"]}}, "notes_on_the_results": {"doubts": ["Atoms over two bonds from the defect moved by up to 1.4 Å, so the core has shifted or been rebuilt, and the value holds for one defect in each 16 Å of line."]}, "run_times": ["r²SCAN relaxation of the host alone in the dipole's cell, with a search for lower electronic states, in our DFT code (576 atoms): 28 s on one H100.", "a search of a defect's sites and shapes, with the learned potential PET-MAD, 2 runs (576 atoms): 153 to 205 s each on 16 vCPUs (AMD EPYC, Intel Xeon).", "r²SCAN relaxation of the defect in the dipole's cell, with a search for lower electronic states, in our DFT code, 29 runs (576 atoms): 28 to 141 s each on one H100.", "relaxations with a learned potential, and not DFT, 8 runs (576 atoms): 4 to 11 s each on one shared H100.", "r²SCAN relaxation of the host after the guest has left, in the dipole's cell, with a search for lower electronic states, in our DFT code, 5 runs (576 atoms): 44 to 50 s each on one H100.", "HSE06 single point of the defect in the dipole's cell, with a search for lower electronic states, in our DFT code, 4 runs (576 atoms): 49 to 54 s each on one H100.", "HSE06 single point of the host alone in the dipole's cell, with a search for lower electronic states, in our DFT code (576 atoms): 48 s on one H100.", "r²SCAN relaxation of carriers that the clean core traps, in the dipole's cell, with a search for lower electronic states, in our DFT code, 2 runs (576 atoms): 27 to 141 s each on one H100.", "HSE06 single point of carriers that the clean core traps, in the dipole's cell, with a search for lower electronic states, in our DFT code (576 atoms): 49 s on one H100.", "dielectric-dependent r²SCAN hybrid single point of the defect in the dipole's cell, with a search for lower electronic states, in our DFT code (576 atoms): 71 s on one H100.", "dielectric-dependent r²SCAN hybrid single point of the host alone in the dipole's cell, with a search for lower electronic states, in our DFT code (576 atoms): 67 s on one H100.", "r²SCAN relaxation of the host alone in the perfect supercell, with a search for lower electronic states, in our DFT code (576 atoms): 24 s on one H100.", "r²SCAN relaxation of the defect in the perfect supercell, with a search for lower electronic states, in our DFT code, 4 runs (576 atoms): 29 to 66 s each on one H100.", "HSE06 single point of the defect in the perfect supercell, with a search for lower electronic states, in our DFT code (576 atoms): 53 s on one H100.", "HSE06 single point of the host alone in the perfect supercell, with a search for lower electronic states, in our DFT code (576 atoms): 50 s on one H100.", "dielectric-dependent r²SCAN hybrid single point of the defect in the perfect supercell, with a search for lower electronic states, in our DFT code (576 atoms): 71 s on one H100.", "dielectric-dependent r²SCAN hybrid single point of the host alone in the perfect supercell, with a search for lower electronic states, in our DFT code (576 atoms): 72 s on one H100."]}